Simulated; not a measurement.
{"formula": "HfSb2", "space_group": "Pnnm", "property": "Bader charges", "method": {"name": "r²SCAN, with Bader's analysis of the density", "program": "our DFT code", "known_error": "In our tests on over 100 crystals, our DFT code's and VASP's mean charges of an element differed by 0.01 e in the median, and by about 0.3 e at most, in perchlorates, where our DFT code's match a calculation with all the electrons."}, "notes": ["Sites are numbered by element in the order of the structure's list, and are given only where an element's atoms differ by 0.05 e or more.", "A Bader charge is not an oxidation state: in a salt it's usually smaller, and in an alloy it also counts how the atoms share the space.", "Our own script averages the atoms' charges, and gives any maximum of the density on a bond between two like atoms of a non-metal or metalloid to those atoms.", "Electrons between the atoms, as in an electride, count as an atom's unless the density has a maximum there.", "The values leave out spin–orbit coupling."], "structure": {"cell": {"a": 9.947, "b": 15.057, "c": 3.893}, "sites": [["Hf", "4g", 0.021, 0.2516, 0], ["Hf", "4g", 0.1672, 0.9934, 0], ["Sb", "4g", 0.1182, 0.4424, 0], ["Sb", "4g", 0.2687, 0.8025, 0], ["Sb", "4g", 0.3387, 0.1572, 0], ["Sb", "4g", 0.487, 0.6041, 0]], "relaxed_in": "r²SCAN", "starting_structure": "a measured one from the Crystallography Open Database"}, "values": {"mean_charges_e": {"Hf": 1.46, "Sb": -0.73}, "charges_of_unlike_sites_e": {"Sb1": -0.53, "Sb2": -0.59, "Sb3": -0.63, "Sb4": -1.17}, "mean_basin_volumes_Å3": {"Hf": 15.6, "Sb": 28.7}}, "ground_state": {"method": "r²SCAN", "program": "our DFT code", "energy_above_hull_meV_per_atom": 0, "magnetic_order": "none"}, "run_times": {"this_property": ["Our DFT code, r²SCAN single point with Bader charges (24 atoms, 168 k-points): 55 s on 16 vCPUs (AMD EPYC)."]}}